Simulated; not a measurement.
{"material": "amorphous SiO₂/largely crystalline HfO₂ with an oxide layer of 50% Al and 50% Bi", "family": "dipole layers between amorphous silica and largely crystalline hafnia", "design": {"dopant": "Bi", "codopant": "Al", "share": 50}, "added_cations_1e14_per_cm2": {"Al": 3.63, "Bi": 3.63}, "method": "Learned potentials made this structure. NEP89 quenched the two films, and PET-MAD relaxed them, and then, with every mass set to 25 u, melted the middle of the stack at 5000 K, held it at 3200 K for 4.5 ps, cooled it to 1400 K in 9 ps and then to 100 K, and relaxed it. r²SCAN at 500 eV (PAW, Γ point, dipole correction) then relaxed it for up to 12 steps, towards 0.12 eV/Å. Atoms tagged 0 stayed where the potentials put them, and those tagged 2 moved as one body. The undoped stacks' and crystalline oxides' values were calculated beforehand in the DFT code, with the same PAW files. A threshold shift is the vacuum step of a blank, which is the same stack with a layer of HfO₂, less this stack's.", "check_against_measurements": "This method missed its check: for six elements, differences between mean shifts were 0.32 V off, where 0.25 was allowed and predicting no change gives 0.44. That supports a large change's direction, and not its size. The other quantities are unchecked. Measured with Al alone, in other stacks: +40 mV for each 10¹⁴/cm² (Suarez-Segovia et al., IEEE Electron Device Letters), and +0.12 V for 0.56 nm of its oxide (Zheng et al., IEEE Transactions on Electron Devices, 2022). No measured shift was compared for Bi.", "limits": "There is no silicon channel, gate metal or fixed charge, and the layer was put at the interface by hand. The potentials have no explicit long-range electrostatics. PET-MAD's energies favour large dipoles more than r²SCAN's do, so it probably exaggerates differences between layers. The slab's free faces can set its gap. The melt's height is fixed by an assumed volume for each oxide, which the added thickness mostly repeats.", "note": "This is one small glass. Its step scatters from glass to glass by 0.6 to 1.2 V, depending on the layer, so only the mean of many is a prediction. A state's shares are as the DFT code divides it among the atoms, and another division would give other shares.", "zero_of_the_shifts": "The blank only adds HfO₂ to HfO₂, which should shift nothing, yet its vacuum step lies 0.26 ± 0.05 V from that of the stack with no layer, for an unknown cause. So the zero of these shifts is unsure by about that much, and those from the blank were mostly more negative than the measured ones.", "threshold_shift_of_all_cells_V": {"mean": -0.333, "standard_error": 0.073, "cells": 126, "mean_from_the_stack_with_no_layer": -0.07}, "r2SCAN": {"vacuum_step_hafnia_less_silica_eV": -1.397, "slab_gap_eV": 3.524, "highest_filled_state_shares": {"O": 0.8, "Si": 0.01, "Hf": 0.03, "Al": 0.0, "Bi": 0.16}, "lowest_empty_state_shares": {"O": 0.43, "Si": 0.01, "Hf": 0.04, "Al": 0.01, "Bi": 0.52}, "threshold_shift_V": 0.032, "largest_force_left_eV_per_angstrom": 0.118, "dopants": {"Al": {"effective_coordination_number": 3.97, "oxygen_bond_angstrom": 1.777, "share_of_its_oxygens_on_Si": 0.29, "share_of_its_oxygens_on_Hf": 0.64}, "Bi": {"effective_coordination_number": 4.01, "oxygen_bond_angstrom": 2.223, "share_of_its_oxygens_on_Si": 0.17, "share_of_its_oxygens_on_Hf": 0.67}}, "Si_O_Si_bridges": 44, "oxygens_on_one_Si": 8, "O_O_bonds": 0}, "structure_from_the_learned_potentials": {"cell_angstrom": [10.5, 10.5, 29.0], "elements": "O O O O O Si Si O Si Si Si Si O O O O O O Si O O O Si O Si Si O Si Si O O O O O O Si O O O O Si O O O O Si Si Si O O O Si Si Si O O O O O O O Si O O O Si O O Si Si O O Hf O O O Hf Hf O O O O Hf O O Hf O O Hf O Hf O O O Hf O O O O O Hf Hf O O O O O O O Hf O O O O O O O Hf Hf Hf Hf O O O O O Hf O O Hf Hf O O Hf Hf O O Hf Hf O Hf Hf O O O O O O Al O Bi Bi Al O O Al Al O O Bi O O Bi O", "tags": "00011101110100101100001110110011101000110001010010101100001001111000111112211211212111211122221112222112222221121112112221112222221211211211122111111111111111111111", "positions_angstrom": [[0.65, 7.372, 8.593], [7.923, 1.244, 8.821], [8.606, 9.774, 5.808], [6.921, 4.86, 15.338], [2.423, 0.61, 11.354], [8.106, 6.576, 9.916], [7.054, 9.508, 6.251], [6.808, 6.334, 10.844], [8.509, 2.731, 9.088], [5.623, 5.594, 11.665], [3.577, 5.791, 7.183], [3.254, 1.008, 12.712], [9.646, 9.429, 8.116], [1.666, 3.479, 5.256], [8.875, 8.001, 10.078], [0.365, 2.667, 7.354], [10.319, 3.857, 12.075], [3.249, 7.29, 10.578], [6.63, 6.561, 6.986], [2.725, 1.775, 6.878], [2.504, 6.864, 6.584], [7.392, 6.573, 8.431], [3.417, 3.062, 14.716], [10.09, 2.972, 9.469], [6.53, 3.869, 14.088], [6.426, 0.661, 8.559], [4.74, 9.14, 11.639], [9.779, 2.747, 11.052], [10.016, 9.482, 6.548], [9.395, 3.806, 5.484], [8.143, 2.865, 10.739], [9.347, 5.601, 10.406], [2.846, 2.472, 13.308], [0.58, 0.2, 6.365], [5.475, 0.48, 9.831], [1.262, 1.297, 7.368], [8.175, 3.65, 7.797], [7.003, 2.709, 5.557], [6.396, 4.58, 12.64], [4.377, 4.98, 10.78], [0.353, 3.848, 6.208], [1.536, 0.612, 8.796], [5.041, 6.431, 7.275], [4.993, 3.419, 14.444], [3.737, 4.37, 6.438], [3.831, 7.858, 11.988], [5.783, 1.675, 5.866], [3.136, 2.977, 5.872], [10.462, 1.262, 11.23], [4.432, 2.27, 5.139], [3.59, 2.006, 15.954], [7.929, 3.869, 6.21], [2.994, 5.727, 10.21], [1.134, 0.401, 10.403], [6.676, 9.743, 7.824], [6.801, 7.912, 6.081], [5.627, 1.62, 7.501], [6.175, 0.134, 5.425], [1.562, 5.314, 10.852], [0.434, 5.36, 6.824], [0.163, 8.031, 6.131], [10.212, 8.518, 9.318], [0.563, 9.372, 10.408], [4.923, 6.754, 12.575], [2.716, 7.996, 13.105], [0.928, 6.899, 7.037], [2.892, 5.455, 8.615], [7.207, 5.324, 6.099], [5.612, 10.487, 11.374], [0.072, 5.402, 11.532], [3.038, 0.01, 13.946], [2.354, 4.177, 15.245], [0.844, 4.697, 16.421], [1.451, 0.163, 21.848], [10.195, 8.268, 23.858], [5.254, 4.201, 18.263], [6.832, 7.731, 18.101], [3.198, 1.579, 22.331], [1.296, 3.54, 18.089], [4.996, 0.791, 17.999], [6.699, 0.21, 23.802], [0.943, 0.762, 17.963], [10.196, 6.828, 22.334], [9.353, 0.666, 15.337], [3.154, 9.325, 19.202], [8.741, 5.366, 19.707], [4.946, 7.942, 22.044], [3.281, 8.517, 15.958], [1.344, 10.273, 19.709], [7.026, 2.236, 16.473], [4.947, 9.416, 23.433], [8.458, 5.414, 21.848], [3.197, 0.21, 23.804], [8.444, 7.94, 22.046], [10.03, 2.565, 18.595], [6.672, 1.151, 20.248], [8.905, 8.43, 17.31], [6.693, 8.268, 23.861], [4.947, 2.694, 22.041], [6.699, 5.459, 23.803], [4.947, 4.165, 23.431], [1.382, 5.289, 19.634], [6.271, 8.672, 16.493], [10.2, 5.459, 23.808], [3.197, 5.46, 23.806], [3.198, 8.27, 23.858], [8.458, 0.162, 21.848], [1.45, 5.412, 21.849], [10.199, 0.208, 23.806], [10.126, 10.084, 16.85], [10.292, 4.004, 20.071], [8.448, 2.691, 22.046], [3.056, 6.691, 20.168], [10.189, 1.353, 20.218], [10.104, 9.357, 19.801], [1.447, 7.941, 22.047], [4.903, 7.078, 18.258], [2.982, 7.835, 17.739], [3.196, 6.83, 22.333], [6.695, 6.83, 22.334], [1.448, 9.415, 23.433], [10.24, 5.658, 18.085], [9.751, 3.287, 16.382], [0.972, 8.496, 17.606], [4.952, 0.167, 21.848], [10.199, 3.018, 23.855], [8.448, 9.414, 23.433], [6.696, 3.02, 23.857], [1.45, 2.691, 22.044], [1.45, 4.164, 23.433], [8.41, 10.449, 19.796], [3.2, 3.019, 23.858], [6.738, 6.361, 20.148], [4.726, 5.6, 19.727], [6.696, 1.581, 22.332], [10.256, 6.602, 20.282], [7.711, 5.949, 17.842], [8.451, 4.164, 23.432], [4.997, 10.482, 19.758], [6.746, 9.22, 19.453], [6.936, 4.127, 17.252], [10.199, 1.578, 22.331], [4.948, 5.415, 21.847], [3.181, 4.215, 19.866], [2.166, 5.975, 17.653], [8.868, 0.769, 18.012], [4.837, 1.09, 12.301], [8.654, 8.129, 13.97], [10.291, 7.427, 14.173], [0.628, 8.902, 14.791], [5.421, 0.725, 15.928], [8.588, 10.243, 13.156], [8.568, 2.233, 15.499], [6.784, 10.021, 14.231], [10.471, 6.428, 15.665], [2.392, 8.994, 14.5], [10.226, 7.238, 17.289], [7.178, 10.248, 11.589], [3.234, 1.226, 20.152], [6.566, 7.956, 14.535], [0.028, 6.44, 12.747], [8.212, 3.56, 18.746], [3.402, 2.639, 18.374], [7.703, 2.721, 14.017]]}, "structure_after_r2SCAN": {"cell_angstrom": [10.5, 10.5, 29.0], "elements": "O O O O O Si Si O Si Si Si Si O O O O O O Si O O O Si O Si Si O Si Si O O O O O O Si O O O O Si O O O O Si Si Si O O O Si Si Si O O O O O O O Si O O O Si O O Si Si O O Hf O O O Hf Hf O O O O Hf O O Hf O O Hf O Hf O O O Hf O O O O O Hf Hf O O O O O O O Hf O O O O O O O Hf Hf Hf Hf O O O O O Hf O O Hf Hf O O Hf Hf O O Hf Hf O Hf Hf O O O O O O Al O Bi Bi Al O O Al Al O O Bi O O Bi O", "tags": "00011101110100101100001110110011101000110001010010101100001001111000111112211211212111211122221112222112222221121112112221112222221211211211122111111111111111111111", "positions_angstrom": [[0.65, 7.372, 8.593], [7.923, 1.244, 8.821], [8.606, 9.774, 5.808], [6.817, 4.688, 15.235], [2.4, 0.519, 11.311], [8.091, 6.565, 9.909], [7.054, 9.508, 6.251], [6.778, 6.384, 10.827], [8.502, 2.73, 9.084], [5.587, 5.614, 11.608], [3.577, 5.791, 7.183], [3.18, 0.929, 12.675], [9.646, 9.429, 8.116], [1.666, 3.479, 5.256], [8.878, 7.976, 10.088], [0.365, 2.667, 7.354], [10.254, 3.815, 12.084], [3.105, 7.234, 10.583], [6.63, 6.561, 6.986], [2.725, 1.775, 6.878], [2.504, 6.864, 6.584], [7.392, 6.573, 8.431], [3.275, 3.032, 14.575], [10.081, 2.956, 9.477], [6.38, 3.775, 13.946], [6.426, 0.661, 8.559], [4.564, 9.134, 11.513], [9.742, 2.701, 11.051], [10.016, 9.482, 6.548], [9.395, 3.806, 5.484], [8.116, 2.845, 10.726], [9.305, 5.552, 10.37], [2.695, 2.385, 13.197], [0.58, 0.2, 6.365], [5.419, 0.521, 9.799], [1.262, 1.297, 7.368], [8.175, 3.65, 7.797], [7.003, 2.709, 5.557], [6.384, 4.6, 12.555], [4.345, 4.97, 10.758], [0.353, 3.848, 6.208], [1.536, 0.612, 8.796], [5.041, 6.431, 7.275], [4.784, 3.534, 14.225], [3.737, 4.37, 6.438], [3.724, 7.842, 11.949], [5.783, 1.675, 5.866], [3.136, 2.977, 5.872], [10.439, 1.227, 11.224], [4.432, 2.27, 5.139], [3.54, 1.973, 15.783], [7.929, 3.869, 6.21], [2.94, 5.671, 10.204], [1.102, 0.373, 10.38], [6.676, 9.743, 7.824], [6.801, 7.912, 6.081], [5.627, 1.62, 7.501], [6.175, 0.134, 5.425], [1.521, 5.162, 10.792], [0.434, 5.36, 6.824], [0.163, 8.031, 6.131], [10.2, 8.502, 9.309], [0.538, 9.349, 10.403], [4.873, 6.778, 12.515], [2.641, 7.938, 13.101], [0.928, 6.899, 7.037], [2.892, 5.455, 8.615], [7.207, 5.324, 6.099], [5.505, 10.442, 11.316], [0.042, 5.327, 11.474], [2.952, -0.065, 13.921], [2.144, 4.069, 15.112], [0.576, 4.484, 16.253], [1.113, -0.1, 21.66], [9.857, 8.006, 23.67], [4.964, 3.962, 18.092], [6.516, 7.481, 17.962], [2.86, 1.317, 22.144], [1.014, 3.296, 17.896], [4.677, 0.477, 17.805], [6.361, -0.053, 23.615], [0.649, 0.508, 17.786], [9.858, 6.566, 22.147], [9.082, 0.456, 15.156], [2.848, 9.062, 19.114], [8.425, 5.092, 19.537], [4.608, 7.68, 21.856], [3.047, 8.452, 15.953], [0.99, 9.986, 19.536], [6.73, 2.005, 16.27], [4.609, 9.153, 23.245], [8.12, 5.152, 21.661], [2.859, -0.052, 23.616], [8.106, 7.678, 21.859], [9.75, 2.318, 18.393], [6.333, 0.921, 20.057], [8.631, 8.184, 17.095], [6.355, 8.006, 23.673], [4.609, 2.432, 21.853], [6.361, 5.196, 23.616], [4.61, 3.903, 23.244], [1.074, 5.031, 19.456], [5.983, 8.424, 16.358], [9.862, 5.197, 23.62], [2.86, 5.198, 23.618], [2.86, 8.008, 23.671], [8.12, -0.1, 21.661], [1.112, 5.15, 21.661], [9.862, -0.054, 23.618], [9.849, 9.84, 16.663], [9.99, 3.736, 19.884], [8.11, 2.429, 21.858], [2.729, 6.436, 19.979], [9.86, 1.096, 20.026], [9.737, 9.105, 19.635], [1.109, 7.678, 21.86], [4.595, 6.835, 18.104], [2.688, 7.612, 17.651], [2.858, 6.568, 22.145], [6.357, 6.567, 22.147], [1.11, 9.153, 23.246], [9.936, 5.39, 17.898], [9.481, 3.047, 16.21], [0.678, 8.266, 17.563], [4.614, -0.096, 21.66], [9.861, 2.756, 23.668], [8.11, 9.152, 23.246], [6.358, 2.757, 23.669], [1.112, 2.429, 21.856], [1.112, 3.902, 23.245], [8.079, 10.241, 19.6], [2.862, 2.756, 23.67], [6.403, 6.106, 19.985], [4.411, 5.342, 19.547], [6.359, 1.319, 22.145], [9.922, 6.346, 20.086], [7.409, 5.707, 17.714], [8.113, 3.902, 23.245], [4.672, 10.215, 19.584], [6.433, 8.977, 19.295], [6.654, 3.874, 17.099], [9.861, 1.316, 22.144], [4.611, 5.153, 21.659], [2.871, 3.952, 19.692], [1.865, 5.749, 17.511], [8.573, 0.528, 17.803], [4.777, 1.023, 12.316], [8.576, 7.919, 13.807], [10.211, 7.302, 14.084], [0.476, 8.806, 14.736], [5.145, 0.426, 15.747], [8.476, 10.008, 13.029], [8.286, 2.018, 15.329], [6.662, 9.701, 14.101], [10.289, 6.267, 15.537], [2.246, 8.933, 14.466], [9.953, 7.002, 17.182], [7.056, 10.119, 11.49], [2.914, 0.982, 19.969], [6.516, 7.646, 14.449], [0.062, 6.401, 12.647], [7.922, 3.295, 18.559], [3.108, 2.385, 18.195], [7.47, 2.561, 13.85]]}, "run_times": ["melt and quench of 2 cells with the learned potential PET-MAD, 64 runs (164 atoms): 3,528 to 5,524 s each on 4 vCPUs (AMD EPYC).", "r²SCAN relaxation, 128 runs (164 atoms): 132 to 892 s each on 16 vCPUs (AMD EPYC, Intel Xeon).", "HSE06 single point, 4 runs (164 atoms): 434 to 742 s each on 16 vCPUs (AMD EPYC, Intel Xeon)."]}